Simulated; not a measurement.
{"reaction": "[GaCl2(NMe2)]2 → 2 GaCl2(NMe2)", "what": "Splitting the dimer of dichloro(dimethylamido)gallium, in the gas", "ligands": {"NMe2": "dimethylamido"}, "about": "Each species is calculated as one uncharged molecule in vacuum, in its lowest form found, whatever its form in a real solid, liquid or vapour. Molecules are chosen to fill series, and some have never been made.", "series": ["Splitting the dimer of MCl2(NMe2), in the gas", "Splitting the dimer of Ga(NMe2)Z2, in the gas", "Splitting the dimer of GaCl2Z, in the gas"], "method": {"program": "The DFT code, in Gaussian basis sets, with all electrons and scalar relativity (X2C).", "structures": "Shapes, conformers and spins were searched with the learned potential OrbMol-v2. The lowest few of each spin were then relaxed in PBE0-D3(BJ), which also gave the harmonic vibrations. That used x2c-TZVPPall on C and H, and the energies' basis on other atoms.", "energies": "Single points on those structures, each with a search for lower electronic states, in x2c-TZVPPall (quadruple zeta from K on) with added diffuse functions, and with no counterpoise correction. Open shells are unrestricted, and so is a singlet where that lowers it. Each species has the spin that is lowest in ωB97M-V, which is the main method. ωB97M(2) is a double hybrid.", "CCSD(T)": "On restricted Hartree–Fock orbitals, in x2c-TZVPPall, plus MP2's change on going to x2c-QZVPPall with added diffuse functions. Hf to Hg instead have cc-pwCVTZ-PP and cc-pwCVQZ-PP, with core potentials. The valence is correlated, with any shells just under it, and the rest is frozen. It isn't extrapolated to a complete basis.", "thermal_terms": "An ideal gas at 1 bar, of rigid rotors with PBE0-D3(BJ)'s unscaled harmonic vibrations. The entropy of modes under about 100 cm⁻¹ is damped by Grimme's formula. Only one conformer counts, so entropies and free energies of floppy molecules are rough. All the methods share these terms, and the spin–orbit shift.", "charges_and_bond_orders": "Intrinsic charges and spin populations come from the DFT code's own form of intrinsic atomic orbitals, and bond orders are Wiberg–Mayer indices in similar orbitals.", "spin_orbit_coupling": "Only degenerate radicals' first-order lowering is counted, from their PBE0 orbitals, or for a free atom from the DFT code's built-in PBE atom."}, "check_against_measurements": "This reaction counts as unchecked, as the check had too few cases like it. On 20 measured enthalpies of splitting dimers (halides of Li, Na, K, Al, Ga, In, Sn and Fe, and Al2Me6), ωB97M-V is off by a mean of 5 kJ/mol (3.1%), and passes the marks that were set beforehand.", "check_of_the_search": "Of 139 random reactions that were searched again, with 2.5 times the effort and other random starts, 0 of 263 species and 2 of 32 saddles came out over 4 kJ/mol lower. The largest fall in a barrier was 41 kJ/mol (13%). The reaction enthalpies moved by a mean of 0.1 kJ/mol (0.04%). That leaves out 1 whose repeat hadn't ended.", "products_less_reactants": {"enthalpy_at_298_K_kJ_per_mol": {"ωB97M-V": 238.8, "PBE0-D3(BJ)": 232.6, "r²SCAN-D4": 233.5, "ωB97M(2)": 244.1, "CCSD(T)": 247.0}, "agreement": "The 5 values agree on its sign. They span 14 kJ/mol, or 6% of ωB97M-V's.", "its_parts_kJ_per_mol": {"ωB97M-V electronic energy": 247.3, "spin–orbit shift": 0.0, "PBE0-D3(BJ) zero-point energy": -10.6, "heating to 298 K": 2.0}, "PBE0-D3(BJ)_entropy_at_298_K_J_per_mol_K": 221, "ωB97M-V_Gibbs_energy_at_1_bar_kJ_per_mol": {"298 K": 173, "500 K": 129, "700 K": 86}, "D3(BJ)_dispersion's_part_of_PBE0's_value_kJ_per_mol": 39.4}, "ceilings_on_the_rate": {"method": "A rough ceiling, as no path was searched: the equilibrium constant, times the rate at which the two products would rejoin if every collision of hard spheres 5 Å across did so, and at most kT/h. A barrier to rejoining, a change of spin or the need to line up makes the real rate lower, perhaps by powers of ten. It's the forward rate alone, in the high-pressure limit, so a small molecule at a reactor's pressure can be far slower, and a surface far faster. The rates aren't checked against measurements, and an error of 10 kJ/mol changes one 8-fold at 300 °C. The methods share their entropies, whose error can be tenfold too, and isn't in the spread.", "200 °C": {"log10_of_the_rate_per_s": {"ωB97M-V": -5.6, "PBE0-D3(BJ)": -4.9, "r²SCAN-D4": -5.0, "ωB97M(2)": -6.1, "CCSD(T)": -6.5}, "spread_across_methods_in_powers_of_ten": 1.6, "in_ωB97M-V": {"set_by": "the products' parting", "ΔH_kJ_per_mol": 236, "log10_of_the_prefactor_of_exp(−ΔH/RT)_per_s": 20.5}}, "300 °C": {"log10_of_the_rate_per_s": {"ωB97M-V": -1.0, "PBE0-D3(BJ)": -0.5, "r²SCAN-D4": -0.6, "ωB97M(2)": -1.5, "CCSD(T)": -1.8}, "spread_across_methods_in_powers_of_ten": 1.3, "in_ωB97M-V": {"set_by": "the products' parting", "ΔH_kJ_per_mol": 235, "log10_of_the_prefactor_of_exp(−ΔH/RT)_per_s": 20.4}}, "400 °C": {"log10_of_the_rate_per_s": {"ωB97M-V": 2.1, "PBE0-D3(BJ)": 2.6, "r²SCAN-D4": 2.5, "ωB97M(2)": 1.7, "CCSD(T)": 1.5}, "spread_across_methods_in_powers_of_ten": 1.1, "in_ωB97M-V": {"set_by": "the products' parting", "ΔH_kJ_per_mol": 233, "log10_of_the_prefactor_of_exp(−ΔH/RT)_per_s": 20.2}}}, "species": [{"species": "[GaCl2(NMe2)]2", "name": "dichloro(dimethylamido)gallium dimer", "formula": "C4H12Cl4Ga2N2", "spin": "singlet", "starts_relaxed": {"by the learned potential": 64, "by DFT, until clearly higher": 2}, "in_PBE0-D3(BJ)": {"bonds_to_the_centre": [{"ligand": "Cl", "count": 4, "distances_Å": {"Ga–Cl": 2.144}, "bond_order": 0.91, "relaxed_force_constant_N_per_m": 228, "ligand's_intrinsic_charge_e": -0.34}, {"ligand": "NMe2", "count": 2, "binds": "bridging", "distances_Å": {"Ga–N": [1.992, 1.993]}, "sum_of_those_bonds'_orders": 1.1, "ligand's_intrinsic_charge_e": -0.14}], "angles_degrees": {"Cl–Ga–Cl": [117], "Cl–Ga–N": [112], "N–Ga–N": [89]}, "distance_between_the_centres_Å": 2.83, "bond_order_between_the_centres": 0.05, "centre's_charge_e": {"intrinsic": 0.81, "Bader": 1.66}, "dipole_moment_D": 0.4, "highest_filled_level_eV": -8.39, "orbital_gap_eV": 7.51, "zero_point_energy_kJ_per_mol": 456.4, "entropy_at_298_K_J_per_mol_K": 563, "strongest_harmonic_infrared_bands_[cm⁻¹,km/mol]": [[434, 150], [532, 163], [943, 144], [1491, 93], [3042, 106]], "atoms_Å": "Ga 0.000 0.000 0.000; Cl 1.912 -0.931 0.273; Cl -0.653 1.353 1.531; C -0.741 2.147 -1.818; N -0.178 0.789 -1.821; C 1.060 0.761 -2.612; H -0.969 2.463 -2.839; H -0.027 2.850 -1.381; H -1.659 2.183 -1.235; H 1.487 -0.239 -2.622; H 0.855 1.061 -3.643; H 1.795 1.449 -2.186; Ga -1.497 -0.619 -2.321; Cl -3.424 0.211 -2.766; Cl -0.679 -1.999 -3.744; C -2.652 -1.162 0.294; N -1.404 -1.335 -0.465; C -0.958 -2.733 -0.381; H -2.493 -1.419 1.344; H -3.434 -1.806 -0.114; H -2.995 -0.130 0.242; H -0.035 -2.874 -0.939; H -0.781 -3.010 0.661; H -1.721 -3.396 -0.796"}}, {"species": "GaCl2(NMe2)", "name": "dichloro(dimethylamido)gallium", "formula": "C2H6Cl2GaN", "spin": "singlet", "starts_relaxed": {"by the learned potential": 24, "by DFT, until clearly higher": 1}, "in_PBE0-D3(BJ)": {"bonds_to_the_centre": [{"ligand": "Cl", "count": 2, "distances_Å": {"Ga–Cl": 2.119}, "bond_order": 0.97, "relaxed_force_constant_N_per_m": 252, "ligand's_intrinsic_charge_e": -0.31}, {"ligand": "NMe2", "count": 1, "distances_Å": {"Ga–N": 1.785}, "bond_order": 0.99, "relaxed_force_constant_N_per_m": 417, "ligand's_intrinsic_charge_e": -0.25}], "angles_degrees": {"Cl–Ga–Cl": [119], "Cl–Ga–N": [121]}, "centre's_charge_e": {"intrinsic": 0.86, "Bader": 1.62}, "dipole_moment_D": 2.67, "highest_filled_level_eV": -6.91, "orbital_gap_eV": 5.74, "zero_point_energy_kJ_per_mol": 222.9, "entropy_at_298_K_J_per_mol_K": 392, "strongest_harmonic_infrared_bands_[cm⁻¹,km/mol]": [[449, 92], [1021, 109], [1243, 71], [2996, 173], [3036, 73]], "atoms_Å": "Ga 0.000 0.000 0.000; Cl 0.523 0.284 2.033; Cl -2.050 -0.072 -0.530; C 0.964 -0.369 -2.643; N 1.266 -0.175 -1.246; C 2.675 -0.132 -0.941; H -0.113 -0.392 -2.809; H 1.384 -1.314 -3.010; H 1.384 0.441 -3.254; H 3.170 -1.067 -1.232; H 2.836 0.017 0.127; H 3.170 0.688 -1.476"}}], "notes_on_the_results": {"remarks": ["The dimer is bridged by 2 NMe2."]}, "run_times": ["search over shapes, conformers and spins, with the learned potential OrbMol-v2, 2 runs (12 to 24 atoms): 36 to 279 s each on 4 vCPUs (AMD EPYC).", "PBE0-D3(BJ) relaxations and vibrations, in the DFT code (24 atoms): 519 s on 16 vCPUs (AMD EPYC).", "single points in four functionals, with PBE0's charges and bond orders, in the DFT code (24 atoms): 156 s on 16 vCPUs (AMD EPYC).", "PBE0-D3(BJ) relaxations and vibrations, in the DFT code (12 atoms): 170 s on 4 vCPUs (AMD EPYC).", "single points in four functionals, with PBE0's charges and bond orders, in the DFT code (12 atoms): 93 s on 4 vCPUs (AMD EPYC).", "CCSD(T) in a triple-zeta basis, and MP2 in a quadruple-zeta one, in the DFT code (24 atoms): 55 s on one H200.", "CCSD(T) in a triple-zeta basis, and MP2 in a quadruple-zeta one, in the DFT code (12 atoms): 80 s on 16 vCPUs (AMD EPYC)."]}